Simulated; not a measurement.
{"formula": "Li2IrO3", "space_group": "P-1", "property": "the elastic constants, and the bulk, shear and Young's moduli, in a hybrid", "method": {"name": "small strains in a hybrid, starting from the crystal as relaxed in r²SCANh", "program": "dft", "run_in": "r²SCANh", "as_run": ["The DFT code strained the relaxed crystal in r²SCANh. Its stresses are corrected for a coarse k-mesh by runs of r²SCAN."], "by_quantity": ["bulk modulus: r²SCANh, Hill's mean"], "in_general": "The crystal is strained slightly along each independent direction, in the hybrid that relaxed it and its own magnetic order. Each cell's atoms are relaxed on a coarse k-mesh, and r²SCAN's change of stress on a fine one corrects for that, except in a magnetic or correlated insulator, or where a strain nearly closes r²SCAN's gap. The moduli are Hill's means at 0 K. The DFT code relaxes the crystal and each strained cell's atoms, and gives the stresses. Our own scripts combine them and fit the constants."}, "notes": ["The DFT code strained the relaxed crystal in r²SCANh. Its stresses are corrected for a coarse k-mesh by runs of r²SCAN."], "values": {"bulk_modulus_in_GPa": 140, "shear_modulus_in_GPa": 74, "Young's_modulus_in_GPa": 188}, "structure": {"cell": {"a": 4.926, "b": 4.939, "c": 5.057, "alpha": 81.3, "beta": 71.99, "gamma": 64.39}, "sites": [["Li", "1a", 0, 0, 0], ["Li", "1f", 0.5, 0, 0.5], ["Li", "2i", 0.1474, 0.6863, 0.5037], ["Ir", "2i", 0.3472, 0.3469, 0.9979], ["O", "2i", 0.0728, 0.346, 0.7796], ["O", "2i", 0.2689, 0.0056, 0.2208], ["O", "2i", 0.409, 0.6791, 0.7398]], "relaxed_in": "r²SCANh", "starting_structure": "a calculated one from the Open Quantum Materials Database"}, "notes_on_the_results": {"notes": ["Elastic constants in GPa (atoms relaxed under strains of about 1%, x along a and y in the plane of a and b): C₁₁ = 323, C₁₂ = 119, C₁₃ = 59.6, C₂₂ = 277, C₂₃ = 79.7, C₃₃ = 199, C₄₄ = 55.4, C₅₅ = 59.3, C₆₆ = 103, C₁₄ = 3.8, C₁₅ = 7.3, C₁₆ = 29.4, C₂₄ = −21.7, C₂₅ = 3.0, C₂₆ = 15.4, C₃₄ = −13.0, C₃₅ = 2.1, C₃₆ = −13.7, C₄₅ = 11.1, C₄₆ = 10.9, C₅₆ = −12.3.", "A polycrystal, by Hill's mean: bulk modulus 140 GPa, shear modulus 73.6 GPa, Young's modulus 188 GPa, Poisson's ratio 0.28.", "Held at r²SCANh's lattice and not its own, and with its atoms relaxed, r²SCAN gives a bulk modulus of 141 GPa and a shear modulus of 71.9 GPa."]}, "run_times": {"this_calculation": ["r²SCAN relaxation in a fixed cell for the elastic constants, 13 runs (24 atoms, 280 k-points): from 40 s to 2.8 min (both of those: 8 steps) on 16 vCPUs (AMD EPYC), summing to 15 min.", "r²SCANh relaxation in a fixed cell for the elastic constants, 12 runs (24 atoms, 50 k-points): from 28 s (4 steps) to 61 s (5 steps) on 16 vCPUs, summing to 8.3 min.", "r²SCAN single point for the elastic constants, 12 runs (24 atoms, 50 k-points): 7 to 8 s each on 4 vCPUs (AMD EPYC), summing to 91 s.", "r²SCAN single point for the elastic constants, 12 runs (24 atoms, 280 k-points): 11 to 22 s each on 16 vCPUs, summing to 2.9 min.", "Together these used 7.0 vCPU-hours."]}}